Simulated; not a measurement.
{"what": "The passage of one Sb atom through monolayer GaSe with no defect.", "series": ["Metals through monolayer GaSe with no defect (the metal changes)", "Sb through openings in monolayer GaSe (the opening changes)", "Sb through sheets with no defect (the sheet changes)"], "method": "Plane-wave PAW DFT in our DFT code, with a smooth cutoff about 450 eV, Gaussian smearing of 0.01 eV, a dipole correction and a search for lower electronic states at each minimum and top. Structures, and every value that names no other method, are from r²SCAN+rVV10 on Γ alone, at its own lattice constant. The values of HSE06+rVV10, rev-vdW-DF2, RPBE are single points at those structures, and not their own minima or saddles. HSE06's rVV10 has our DFT code's own fitted damping. RPBE has no dispersion. Each value under energies includes the change that r²SCAN+rVV10 gave on a Γ-centred 3×3 k-mesh. The periodic cell is neutral, with one guest, and the sheet free-standing, with no substrate, metal film or field. Energies are static, with no zero-point or thermal terms, and with collinear spin and no spin–orbit coupling.", "search": "The learned potential PET-MAD-S 1.6 proposed the structures: it dropped the atom on up to ten spots of each face (or of one, where they're alike) and put it at 16 random places in the sheet, all within 2.8 Å of the cell's middle, and relaxed 10 ways through, of which 1 had its minima relaxed in DFT. The minima and tops given here were then relaxed in r²SCAN+rVV10, with every atom free and the cell fixed, the tops by a climbing elastic band. The atom was also dropped on any of the usual sites that those lacked in r²SCAN+rVV10 itself. The path is the lowest over all those hops, which may be joined through copies by symmetry. Hops that looked far lower than the highest weren't climbed. No path was tried on which the atom stays behind in place of one of the sheet's, so a lower route may exist. The landings and the path were chosen on the coarser k-mesh. In choosing the deepest minimum, one more within 0.15 eV of the lowest was also compared on the finer one.", "lab_check": "The barriers are unchecked, as we found no measured one for a metal's passage through a known opening. Against related measurements, mostly on supported sheets or bulk crystals, r²SCAN+rVV10 missed two of our marks. Taking a top under the free atom's energy plus 0.3 eV as passable, it gave 4 of 5 reported outcomes (3 of them inferred with DFT's help), but not the only one that was blocked, Au at bilayer silica. For K on graphene it gave a binding 46% (0.46 eV) stronger, and a height just over 7% lower, than those on graphite, against marks of 25% and 7%. It met our marks on 6 bond lengths in graphene's holes (1.2% off on average; 4 are EXAFS fits of N-doped carbon powders) and on adatoms' sites and magnetism (5 of 6 right, but not Co's site).", "known_errors": "The search can miss a lower path or minimum. A second one, with other random starts and twice the effort, moved 5 of 58 random cases' barriers by over 0.1 eV: one down by 0.4 eV (53%), and four up by 8 to 14%. Another learned potential led DFT to a barrier over 0.1 eV lower in 2 of 27 (by 4 to 5%), and to such a deeper minimum in 1 of 28 (by 7% of its binding). Cells about twice as large moved 10 barriers by 0.05 eV on average (1.5% of their mean, but 45% of the smallest), and their binding energies by up to 7%, though the cases that depend most on the k-mesh weren't among them. In 4 cases VASP, on the same structures, differed by up to 0.02 eV in the barrier (at most 8%) and up to 0.13 eV in the binding energy (29% of that one).", "definitions": "A minimum counts if the guest has pulled none of the sheet's atoms from its place, or else only where no other was found. A landing is the lowest such one that an atom dropped from that side relaxed into, which can lie within the sheet, or at which the proposed paths stopped at over 2.9 Å from the middle on that side, if the way from there has the same top. A barrier is the path's top over that landing, so it leaves out the energy to get away again afterwards. The binding energy is the free atom's and the empty sheet's, less that of the deepest minimum that counts, which needn't lie on the path. A height is over the sheet's middle plane, as that lies about the atom. The solid metal is rhombohedral Sb. An atom is out of its place if it has lost over half of its bonds or, except at a landing, if the guest has taken its site. Such exchanges weren't searched for, and can lie much deeper.", "empty_sheet": {"cell": "Ga32Se32", "unstrained_lattice_constant_A": 3.751, "faces_are_alike": true, "widest_straight_channel_radius_to_the_nuclei_A": 2.17, "cell_moment_muB": {"r²SCAN+rVV10": 0.0, "HSE06+rVV10": 0.0, "rev-vdW-DF2": 0.0, "RPBE": 0.0}, "highest_filled_and_lowest_empty_level_from_the_upper_vacuum_eV": {"r²SCAN+rVV10": [-6.15, -3.47], "HSE06+rVV10": [-6.45, -3.37]}}, "free_atom_moment_muB": {"r²SCAN+rVV10": 3.0, "HSE06+rVV10": 3.0, "rev-vdW-DF2": 3.0, "RPBE": 3.0}, "outcome": "In r²SCAN+rVV10 the cell's moment is 3 μB at the upper landing and 1 at the top, so the barrier assumes that the spin changes freely on the way.", "energies": {"barrier_from_above_eV": {"r²SCAN+rVV10": 1.18, "HSE06+rVV10": 1.05, "rev-vdW-DF2": 0.79, "RPBE": 1.0}, "binding_energy_eV": {"r²SCAN+rVV10": 0.2, "HSE06+rVV10": 0.25, "rev-vdW-DF2": 0.25, "RPBE": -0.09}, "top_over_the_free_atom_eV": {"r²SCAN+rVV10": 0.98, "HSE06+rVV10": 0.8, "rev-vdW-DF2": 0.54, "RPBE": 1.1}, "deepest_minimum_over_the_solid_metal_eV": {"r²SCAN+rVV10": 2.59}, "top_over_the_solid_metal_eV": {"r²SCAN+rVV10": 3.77}}, "agreement": {"barrier_from_above": "The 4 functionals span 0.39 eV (33% of r²SCAN+rVV10's value), and agree on the sign.", "binding_energy": "The 4 functionals span 0.34 eV (170% of r²SCAN+rVV10's value), and differ in sign.", "top_over_the_free_atom": "The 4 functionals span 0.56 eV (57% of r²SCAN+rVV10's value), and agree on the sign."}, "rates": {"about": "log₁₀ of the passages a second of an atom at the upper landing, by Arrhenius's law with an assumed, and not calculated, attempt frequency of 10¹³ per second. It leaves out getting away on the far side, and the atom's leaving by easier ways.", "at_100_C": {"r²SCAN+rVV10": -2.9, "HSE06+rVV10": -1.2, "rev-vdW-DF2": 2.3, "RPBE": -0.5, "spread_in_decades": 5.3}, "at_400_C": {"r²SCAN+rVV10": 4.2, "HSE06+rVV10": 5.1, "rev-vdW-DF2": 7.1, "RPBE": 5.5, "spread_in_decades": 2.9}}, "landing_from_above": {"height_A": 5.45, "nearest_neighbours_A": {"Se": [3.77, 3.77, 3.77]}, "guest_hirshfeld_moment_muB": 2.71, "guest_bader_charge_e": 0.04, "largest_move_of_a_sheet_atom_A": 0.01, "cell_moment_muB": {"r²SCAN+rVV10": 3.0, "HSE06+rVV10": 3.0, "rev-vdW-DF2": 3.0, "RPBE": 3.0}, "highest_filled_and_lowest_empty_level_from_the_upper_vacuum_eV": {"r²SCAN+rVV10": [-5.48, -3.61], "HSE06+rVV10": [-5.74, -3.5]}}, "top_of_the_path": {"height_A": 0.61, "nearest_neighbours_A": {"Ga": [2.52, 2.59, 2.69, 2.74]}, "guest_hirshfeld_moment_muB": 0.23, "guest_bader_charge_e": -0.34, "sheet_bonds_opened": ["Ga–Se from 2.46 to 4.04 Å", "Ga–Ga from 2.43 to 4.60 Å"], "largest_move_of_a_sheet_atom_A": 1.61, "cell_moment_muB": {"r²SCAN+rVV10": 1.0, "HSE06+rVV10": 1.0, "rev-vdW-DF2": 1.0, "RPBE": 1.0}, "highest_filled_and_lowest_empty_level_from_the_upper_vacuum_eV": {"r²SCAN+rVV10": [-5.63, -5.06], "HSE06+rVV10": [-5.85, -4.94]}, "energy_of_bending_the_sheet_alone_eV": 4.95}, "path": {"about": "From above to below, in r²SCAN+rVV10, without the finer mesh. Energies count from the landing from above, and the images' include the smearing's entropy.", "steps": [{"minimum_eV": 0.0, "height_A": 5.45, "nearest_neighbours_A": {"Se": [3.77, 3.77, 3.77]}}, {"hop": "climbed", "top_eV": 0.37, "images_height_A": [5.45, 5.42, 5.37, 4.93, 4.76], "images_eV": [0.0, 0.02, 0.07, 0.37, 0.26], "images_cell_moment_muB": [3.0, 3.0, 3.0, 1.0, 1.0]}, {"minimum_eV": 0.26, "height_A": 4.76, "nearest_neighbours_A": {"Se": [2.57]}}, {"hop": "climbed", "top_eV": 0.7, "images_height_A": [4.76, 4.26, 3.94, 3.77, 3.7], "images_eV": [0.26, 0.64, 0.7, 0.45, 0.33], "images_cell_moment_muB": [1.0, 1.0, 1.0, 1.0, 1.0]}, {"minimum_eV": 0.33, "height_A": 3.7, "nearest_neighbours_A": {"Se": [2.54], "Ga": [2.6]}}, {"hop": "climbed", "top_eV": 0.72, "images_height_A": [3.7, 3.61, 3.3, 3.21, 2.92, 2.41, 2.24, 2.21], "images_eV": [0.33, 0.36, 0.68, 0.55, 0.72, 0.56, 0.13, 0.1], "images_cell_moment_muB": [1.0, 1.0, 1.0, 1.0, 1.0, 1.0, 1.0, 1.0], "its_dips_relaxed": [{"minimum_eV": 0.52, "height_A": 3.18, "nearest_neighbours_A": {"Se": [2.46], "Ga": [2.74, 2.75]}}]}, {"minimum_eV": 0.1, "height_A": 2.21, "nearest_neighbours_A": {"Se": [2.43], "Ga": [2.59, 2.59, 2.64]}}, {"hop": "climbed", "top_eV": 0.84, "images_height_A": [2.21, 1.83, 1.56, 1.54, 1.3, 1.25], "images_eV": [0.1, 0.43, 0.84, 0.71, 0.55, 0.5], "images_cell_moment_muB": [1.0, 1.0, 1.0, 1.0, 1.0, 1.0]}, {"minimum_eV": 0.5, "height_A": 1.25, "nearest_neighbours_A": {"Ga": [2.57, 2.63, 2.63, 2.65]}}, {"hop": "climbed", "top_eV": 1.08, "images_height_A": [1.25, 1.15, 0.61, 0.45, 0.11, -0.03, -0.15, -0.75, -0.45], "images_eV": [0.5, 0.64, 1.08, 0.92, 0.94, 0.75, 0.95, 0.59, 0.29], "images_cell_moment_muB": [1.0, 1.0, 1.0, 1.0, 1.0, 1.0, 1.0, 1.0, 1.0], "its_dips_relaxed": [{"minimum_eV": 0.73, "height_A": -0.0, "nearest_neighbours_A": {"Ga": [2.48, 2.48]}}]}, {"minimum_eV": 0.29, "height_A": -0.45, "nearest_neighbours_A": {"Ga": [2.67, 2.67, 2.67, 2.73, 2.74]}}, {"hop": "climbed", "top_eV": 1.08, "images_height_A": [-0.45, -0.77, -0.61, -1.16, -1.26, -1.57, -1.68, -2.0, -2.21], "images_eV": [0.29, 0.64, 1.08, 0.62, 0.52, 0.76, 0.73, 0.19, 0.1], "images_cell_moment_muB": [1.0, 1.0, 1.0, 1.0, 1.0, 1.0, 1.0, 1.0, 1.0], "its_dips_relaxed": [{"minimum_eV": 0.5, "height_A": -1.25, "nearest_neighbours_A": {"Ga": [2.57, 2.63, 2.63, 2.65]}}]}, {"minimum_eV": 0.1, "height_A": -2.21, "nearest_neighbours_A": {"Se": [2.43], "Ga": [2.59, 2.59, 2.64]}}, {"hop": "climbed", "top_eV": 0.72, "images_height_A": [-2.21, -2.24, -2.39, -2.92, -3.22, -3.41, -3.69], "images_eV": [0.1, 0.13, 0.56, 0.72, 0.57, 0.64, 0.33], "images_cell_moment_muB": [1.0, 1.0, 1.0, 1.0, 1.0, 1.0, 1.0], "its_dips_relaxed": [{"minimum_eV": 0.52, "height_A": -3.18, "nearest_neighbours_A": {"Se": [2.46], "Ga": [2.75, 2.75]}}]}, {"minimum_eV": 0.33, "height_A": -3.69, "nearest_neighbours_A": {"Se": [2.54], "Ga": [2.6]}}, {"hop": "climbed", "top_eV": 0.7, "images_height_A": [-3.69, -3.74, -3.81, -3.94, -4.09, -4.47, -4.76], "images_eV": [0.33, 0.36, 0.53, 0.7, 0.67, 0.4, 0.26], "images_cell_moment_muB": [1.0, 1.0, 1.0, 1.0, 1.0, 1.0, 1.0]}, {"minimum_eV": 0.26, "height_A": -4.76, "nearest_neighbours_A": {"Se": [2.57]}}, {"hop": "a copy of another by symmetry", "top_eV": 0.37, "images_height_A": [-4.76, -4.93, -5.37, -5.42, -5.45], "images_eV": [0.26, 0.37, 0.07, 0.02, 0.0], "images_cell_moment_muB": [1.0, 1.0, 3.0, 3.0, 3.0]}, {"minimum_eV": 0.0, "height_A": -5.45, "nearest_neighbours_A": {"Se": [3.77, 3.77, 3.77]}}]}, "structures": {"about": "Cartesian positions in Å, from r²SCAN+rVV10, of the guest and of 24 of the sheet's atoms about its way.", "cell": [[15.003, 0.0, 0.0], [-7.501, 12.993, 0.0], [0.0, 0.0, 19.0]], "empty": ["Ga 0.00 2.17 1.22", "Ga 0.00 2.17 -1.22", "Se 1.88 1.08 2.37", "Se 1.88 1.08 -2.37", "Ga 1.88 -1.08 1.22", "Ga 1.88 -1.08 -1.22", "Se 3.75 -2.17 2.37", "Se 3.75 -2.17 -2.37", "Ga -3.75 -4.33 1.22", "Ga -3.75 -4.33 -1.22", "Se -1.88 -5.41 2.37", "Se -1.88 -5.41 -2.37", "Se -3.75 -2.17 2.37", "Se -3.75 -2.17 -2.37", "Ga -3.75 2.17 1.22", "Ga -3.75 2.17 -1.22", "Se -1.88 1.08 2.37", "Se -1.88 1.08 -2.37", "Ga 0.00 -4.33 1.22", "Ga 0.00 -4.33 -1.22", "Ga -1.88 -1.08 1.22", "Ga -1.88 -1.08 -1.22", "Se 0.00 -2.17 2.37", "Se 0.00 -2.17 -2.37"], "landing_from_above": ["Sb 0.00 0.00 5.45", "Ga 0.00 2.17 1.22", "Ga 0.00 2.17 -1.21", "Se 1.88 1.09 2.38", "Se 1.87 1.08 -2.37", "Ga 1.88 -1.08 1.22", "Ga 1.88 -1.08 -1.21", "Se 3.75 -2.17 2.38", "Se 3.75 -2.16 -2.37", "Ga -3.75 -4.33 1.22", "Ga -3.75 -4.33 -1.21", "Se -1.87 -5.42 2.37", "Se -1.88 -5.41 -2.38", "Se -3.75 -2.17 2.38", "Se -3.75 -2.16 -2.37", "Ga -3.76 2.17 1.21", "Ga -3.75 2.17 -1.22", "Se -1.88 1.09 2.38", "Se -1.87 1.08 -2.37", "Ga 0.00 -4.34 1.21", "Ga 0.00 -4.34 -1.22", "Ga -1.88 -1.08 1.22", "Ga -1.87 -1.08 -1.21", "Se 0.00 -2.17 2.38", "Se 0.00 -2.16 -2.37"], "top_of_the_path": ["Sb -0.71 -1.49 0.65", "Ga -0.10 2.10 1.30", "Ga -0.03 2.09 -1.18", "Se 1.89 1.02 2.22", "Se 1.86 1.19 -2.53", "Ga 1.92 -0.94 0.76", "Ga 2.10 -1.08 -1.64", "Se 3.55 -2.12 2.16", "Se 3.97 -2.23 -2.69", "Ga -3.79 -4.23 1.32", "Ga -3.72 -4.28 -1.13", "Se -1.89 -5.41 2.31", "Se -1.87 -5.38 -2.31", "Se -4.08 -2.24 2.80", "Se -3.74 -2.20 -2.45", "Ga -3.71 2.13 1.37", "Ga -3.66 2.07 -1.10", "Se -1.92 1.36 2.90", "Se -1.85 1.07 -2.47", "Ga -0.11 -4.09 1.26", "Ga 0.14 -4.36 -1.29", "Ga -1.93 -1.10 2.82", "Ga -1.63 -1.24 -1.76", "Se -0.32 -2.56 3.70", "Se 0.28 -2.34 -2.82"]}, "run_times": ["relaxation with r²SCAN+rVV10 in our DFT code (4 atoms): 10 s on 8 vCPUs (AMD EPYC).", "starting structures, relaxed by the learned potential PET-MAD-S 1.6 (64 atoms): 26 s on 4 vCPUs (AMD EPYC).", "r²SCAN+rVV10 relaxations in our DFT code, with searches for lower electronic states, 17 runs (64 to 65 atoms): 45 to 1,155 s each on 16 vCPUs (AMD EPYC, AMD EPYC 9755, Intel Xeon).", "a search for resting places and paths, by the learned potential PET-MAD-S 1.6 (65 atoms): 1,738 s on 8 vCPUs (AMD EPYC).", "r²SCAN+rVV10 climbing elastic band in our DFT code, with a search for lower electronic states at its top, 8 runs (65 atoms): 1,157 to 2,344 s each on 16 vCPUs (AMD EPYC, Intel Xeon).", "single points in our DFT code, with searches for lower electronic states, by r²SCAN+rVV10, rev-vdW-DF2, RPBE, 5 runs (1 to 65 atoms): 48 to 2,115 s each on 16 vCPUs (AMD EPYC, Intel Xeon, Intel Xeon Platinum 8488C).", "HSE06+rVV10 single point in our DFT code, started from r²SCAN+rVV10's, with searches for lower electronic states, 2 runs (65 atoms): 611 to 1,074 s each on 16 vCPUs (AMD EPYC, Intel Xeon).", "single points in our DFT code, with searches for lower electronic states, by r²SCAN+rVV10 (64 atoms): 95 s on 16 vCPUs (AMD EPYC).", "HSE06+rVV10 single point in our DFT code, started from r²SCAN+rVV10's, with searches for lower electronic states, 2 runs (1 to 64 atoms): 15 to 24 s each on one H200.", "r²SCAN+rVV10 relaxation of the solid metal in our DFT code (2 atoms): 16 s on 8 vCPUs (AMD EPYC)."]}